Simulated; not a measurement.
{"formula": "FeZr3F15", "space_group": "R-3c", "property": "lattice thermal conductivity", "of": {"temperature_K": 300}, "method": {"name": "the phonons' Boltzmann equation with three-phonon, four-phonon and isotope scattering but none by spins, and wave-like tunnelling between branches, on forces from r²SCAN+U", "program": "The DFT code, phono3py 4.13 and FourPhonon 1.3, with our own scripts for the force constants", "known_error": "In our test of r²SCAN near 300 K on 44 crystals that are bonded in three dimensions, it lay typically 13% above single crystals' measured values and 50% above polycrystals', and one in ten was off by a factor of 2. None of those was a metal or a magnet, or held hydrogen."}, "notes": ["The crystal is taken as perfectly ordered, and any mixing of its elements on one kind of site, as in a solid solution, would usually lower the conductivity, and greatly if their masses differ widely.", "The conductivity is a mean over directions, for the perfect lattice as it is at 0 K, whether or not that survives to this temperature.", "The force constants were fitted to the forces in 38 randomly displaced supercells, with Born charges found by perturbation theory with PBEsol+U, on the crystal as relaxed in that, with a U of 3.5 eV on Fe.", "The forces are those of the ferromagnetic state that was calculated, at 0 K. Heat that the spins carry is left out, and so is their scattering of phonons. That scattering would lower the lattice's part, above all where the spins are disordered. In our test at 300 K, MnF₂, MnO and MnTe, and NiO and Fe₂O₃ with a U, came out at 0.7 to 1.4 times their measured conductivities, but Cr₂O₃ at 3.4 times.", "The strongest bonds set the cubic forces' share, which says little of a loosely held atom.", "The carriers' medians are weighted by the heat that each mode carries, and that of the free path needn't be the product of the other two. These medians follow whichever modes still carry the heat, so more scattering can raise them.", "Branches are counted from the lowest at each wavevector.", "The phonons' mesh has 135 wavevectors, and a listed mode's share of the heat is that of all its equivalent wavevectors together. The modes nearest Γ also stand for the longer waves that the mesh misses, so their shares, and those of the lowest frequencies, depend on the mesh.", "Tunnelling between branches is in the conductivity, and is left out of the shares of the heat and of the medians.", "An element's sites are numbered in the order in which the structure lists them.", "The heat capacity and the diffusivity too are the vibrations' alone.", "Wavevectors q are in the reciprocal axes of the conventional cell. After ≡ comes the shortest equivalent one.", "The remaining notes are on the crystal's structure and ground state.", "In our tests on five chlorides and bromides, the gap in r²SCAN with a U was up to 1.5 eV too narrow. We have tested no fluoride, whose gap may be several eV too narrow.", "r²SCAN+U can choose the wrong magnetic order, or give one to a crystal that really has none."], "caution": "The crystal's structure or ground state is in some doubt; see the notes after the results.", "structure": {"cell": {"a": 11.95, "c": 11.059}, "sites": [["Fe", "6a", 0, 0, 0.25], ["Zr", "18e", 0.432, 0, 0.25], ["F", "18e", 0.7077, 0, 0.25], ["F", "36f", 0.0579, 0.4808, 0.6227], ["F", "36f", 0.0734, 0.155, 0.1486]], "relaxed_in": "r²SCAN+U (U = 2.5 eV on Fe)", "starting_structure": "a guess, made by putting other elements into another crystal's structure, and relaxing or resizing it with learned potentials"}, "values": {"conductivity_W_per_m_K": 3.6, "conductivity_by_axis_W_per_m_K": {"a": 3.0, "b": 3.0, "c": 4.8}, "isotopically_pure_conductivity_W_per_m_K": 3.6, "conductivity_in_100_nm_grains_W_per_m_K": 3.0, "conductivity_by_axis_within_one_100_nm_grain_W_per_m_K": {"a": 2.6, "b": 2.6, "c": 3.9}, "frequency_below_which_heat_is_carried_in_100_nm_grains_cm-1": {"50%": 75, "90%": 223}, "percent_of_heat_by_the_lowest_three_branches_in_100_nm_grains": 48, "lattice_thermal_diffusivity_mm2_per_s": 1.3, "isochoric_heat_capacity_MJ_per_m3_K": 2.86, "heat_carriers": {"median_free_path_nm": 12, "median_speed_km_per_s": 3.1, "median_lifetime_ps": 3.5, "percent_of_heat_capacity_that_carries_half_the_heat": 0.66}, "frequency_below_which_heat_is_carried_cm-1": {"50%": 63, "90%": 196}, "percent_of_heat_by_frequency_cm-1": {"0 to 50": 37, "50 to 100": 34, "100 to 150": 14, "150 to 200": 6, "200 to 250": 3, "250 to 300": 3, "over 300": 3}, "percent_of_heat_by_branch": {"1": 22, "2": 23, "3": 10, "4": 10, "5": 3, "6": 3, "7 to 114": 29}, "modes_that_carry_the_most_heat": [{"branch": 2, "at": "q = (1/3, 0, 0)", "equivalent_wavevectors": 6, "frequency_cm-1": 43, "speed_km_per_s": 4.9, "lifetime_ps": 9.6, "percent_of_heat": 7.4}, {"branch": 1, "at": "q = (0, 1/3, 1/5)", "equivalent_wavevectors": 6, "frequency_cm-1": 47, "speed_km_per_s": 5.0, "lifetime_ps": 8.2, "percent_of_heat": 5.4}, {"branch": 4, "at": "q = (1/3, 0, 0)", "equivalent_wavevectors": 6, "frequency_cm-1": 63, "speed_km_per_s": 5.5, "lifetime_ps": 5.5, "percent_of_heat": 5.3}, {"branch": 1, "at": "q = (1/3, 0, 0)", "equivalent_wavevectors": 6, "frequency_cm-1": 36, "speed_km_per_s": 4.0, "lifetime_ps": 10, "percent_of_heat": 5.1}, {"branch": 3, "at": "q = (0, 0, 1/5)", "equivalent_wavevectors": 2, "frequency_cm-1": 40, "speed_km_per_s": 6.4, "lifetime_ps": 20, "percent_of_heat": 4.4}, {"branch": 2, "at": "q = (0, 1/3, 1/5)", "equivalent_wavevectors": 6, "frequency_cm-1": 55, "speed_km_per_s": 4.4, "lifetime_ps": 6.7, "percent_of_heat": 3.4}, {"branch": 2, "at": "q = (0, 0, 1/5)", "equivalent_wavevectors": 2, "frequency_cm-1": 27, "speed_km_per_s": 4.5, "lifetime_ps": 30, "percent_of_heat": 3.2}, {"branch": 1, "at": "q = (0, 0, 1/5)", "equivalent_wavevectors": 2, "frequency_cm-1": 27, "speed_km_per_s": 4.5, "lifetime_ps": 30, "percent_of_heat": 3.2}], "heat_capacity_weighted_anharmonic_linewidth_percent_of_frequency": 3.1, "cubic_forces_at_classical_thermal_displacements_percent_of_harmonic": 16, "four_phonon_percent_of_heat_carrying_phonons_scattering": 11, "tunnelling_percent_of_conductivity": 27}, "ground_state": {"method": "r²SCAN+U", "program": "dft", "energy_above_hull_meV_per_atom": 5, "magnetic_order": "ferromagnetic", "kind_of_order_is_decided_in_this_method": false}, "notes_on_the_results": {"notes": ["The conductivity would be 10% higher without four-phonon scattering, and unchanged in the relaxation-time approximation.", "Our own correction for the longest sound waves, which phono3py's mesh samples poorly, gives 11% of the conductivity.", "The grains' walls are taken to scatter every phonon. The conductivity in grains includes 0.93 W/(m K) of tunnelling, which was calculated again with the walls' scattering added to the modes' widths. The values by axis within one grain include tunnelling.", "Tunnelling isn't calculated again for the mean values without four-phonon scattering and with one isotope of each element, but is held at 0.95 W/(m K).", "By the fitted force constants, the lowest optical mode at Γ is 67 cm⁻¹, with 51% of its kinetic energy on F (28% on F3 and 20% on F2), 29% on Zr and 20% on Fe; and the lowest mode of the waves that double the cell, at q = (0, 1/2, 1) ≡ (1/2, 1/2, 0), is 27 cm⁻¹, with 69% of its kinetic energy on F (28% on F3 and 28% on F2) and 23% on Zr. Under 40 cm⁻¹ the fit can be off by tens of cm⁻¹, and can hide a weak instability. A mode can be low because its atoms are heavy, so these shares needn't show which atom is held most loosely.", "A separate calculation of its harmonic spectrum, by frozen waves, found no imaginary mode at its own wavevectors.", "The remaining notes are on the crystal's structure and ground state.", "The magnetic order is undecided, since the lowest states are too close to rank with confidence."]}, "run_times": {"this_property": ["Drawing of randomly displaced supercells: 4 s on 4 vCPUs (AMD EPYC).", "r²SCAN+U single point, 42 runs (spin-polarised): from 25 s (152 atoms, 2 k-points) to 2.6 min (190 atoms, 2×2×2 k-mesh) on 16 vCPUs, summing to 34 min.", "PBEsol+U single point (38 atoms, 3×3×3 k-mesh, spin-polarised): 20 s on 4 vCPUs (AMD EPYC).", "PBEsol+U single point (38 atoms, 100 k-points, spin-polarised): 15 s on 16 vCPUs (AMD EPYC).", "PBEsol+U relaxation (38 atoms, 3×3×3 k-mesh, spin-polarised, 5 steps): 14 s on 16 vCPUs (AMD EPYC).", "PBEsol+U single point with band energies, 2 runs (38 atoms, 100 k-points, spin-polarised): 28 s (bands at 30 k-points) and 29 s (bands at 25 k-points) on 16 vCPUs (AMD EPYC).", "PBEsol+U DFPT permittivity and Born charges with their ground state (38 atoms, 3×3×3 k-mesh, further k-points of its own for the field's response, spin-polarised): 53 s on 16 vCPUs (AMD EPYC).", "phono3py and FourPhonon, phonon Boltzmann transport with three-phonon scattering and randomly sampled four-phonon processes, after a fit of force constants to given forces (38 atoms, 135 three-phonon q-points): 7.2 min on 16 vCPUs (AMD EPYC).", "Together these used 12 vCPU-hours."]}}